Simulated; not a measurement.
{"material": "NiAl with Fe on 4 of 10 Ni sites and Ga on 5 of 10 Al sites", "family": "alloyed compounds of solder joints and wire bonds", "design": {"compound": "NiAl", "pad_additive": "Fe", "pad_percent": 40, "solder_additive": "Ga", "solder_percent": 50}, "formula": "Ni6Fe4Al5Ga5", "started_from": "a measured structure of the plain compound (Wyckoff, Crystal Structures, volume 1, 1963; Crystallography Open Database 9008802)", "space_group_of_that_start": "Pm-3m", "method": "r²SCAN, at 0 K, with the cell and atoms relaxed and without spin–orbit coupling", "check_against_measurements": {"summary": "For plain compounds the change of volume passed its check against diffraction, where differences between two missed by 1.6 percentage points (root mean square, 106 crystals), or 2.1 for those of Fe and Co (19). So did an additive's effect on it in alloys without Fe or Co, missing by 0.8 in 10 series. The heat was compared with calorimetry on 52 crystals, and on 11 additions, whose effects it missed by 3.7 kJ for each mole of atoms, against a bar of 2.5, and the energy above rivals is unchecked.", "properties": {"change of volume": {"bar": "missed, with an error in an additive's effect of 1.01 percentage points in alloys with Fe or Co, the only ones that missed, against a bar of 1 and 1.7 for predicting no change", "least_change_taken_as_resolved": "2.2 percentage points"}, "heat of reaction": {"bar": "missed, with an error in a change of 11 kJ for each mole of atoms, against a bar of 8 and 27 for predicting no change", "least_change_taken_as_resolved": "11.1 kJ/mol of atoms"}}}, "caution": "Some of these results are doubtful; see the notes after them.", "volume_change_on_forming_from_the_solid_elements_percent": -14.55, "heat_of_formation_kJ_per_mole_of_atoms": -33.39, "energy_above_its_rivals_kJ_per_mole_of_atoms": 9.21, "rivals_lowest_mixture_by_shares_of_the_atoms": {"Fe3Ga": 0.267, "Ni2Al3": 0.194, "Ni2Ga3": 0.306, "Ni3Al4": 0.233}, "largest_move_of_an_atom_on_relaxing_angstrom": 0.09, "largest_strain_of_the_cells_shape_percent": 7.0, "passes_the_test_of_stability": false, "test_of_stability": "On relaxing, no atom moves by over 0.6 Å and the cell's shape strains by at most 12%. The crystal also lies at most 5 kJ for each mole of atoms above its rivals, or, if the compound without additives already lies above its own rivals, at most 5 kJ more than that.", "volume_cubic_angstrom_per_atom": 12.205, "density_g_per_cm3": 7.205, "structure_before_relaxing": {"cell_angstrom": [[6.3819, 0.0, 0.0], [-2.5527, 5.8491, 0.0], [-1.2764, -0.5571, 6.228]], "symbols": ["Fe", "Al", "Fe", "Al", "Ni", "Ga", "Fe", "Ga", "Ni", "Al", "Fe", "Al", "Ni", "Ga", "Ni", "Al", "Ni", "Ga", "Ni", "Ga"], "fractional_positions": [[0.0, 0.0, 0.0], [0.75, 0.2, 0.85], [-0.0, 0.2, 0.6], [0.75, 0.4, 0.45], [0.5, 0.0, 0.5], [0.25, 0.2, 0.35], [0.0, 0.4, 0.2], [0.75, 0.6, 0.05], [0.5, 0.2, 0.1], [0.25, 0.4, 0.95], [0.0, 0.6, 0.8], [0.75, 0.8, 0.65], [0.5, 0.4, 0.7], [0.25, 0.6, 0.55], [0.0, 0.8, 0.4], [0.75, -0.0, 0.25], [0.5, 0.6, 0.3], [0.25, 0.8, 0.15], [0.5, 0.8, 0.9], [0.25, 0.0, 0.75]]}, "structure_after_relaxing": {"cell_angstrom": [[6.79, 0.2636, 0.1448], [-2.4748, 5.7039, -0.0633], [-1.2398, -0.6117, 6.1728]], "symbols": ["Fe", "Al", "Fe", "Al", "Ni", "Ga", "Fe", "Ga", "Ni", "Al", "Fe", "Al", "Ni", "Ga", "Ni", "Al", "Ni", "Ga", "Ni", "Ga"], "fractional_positions": [[0.00084, -0.00874, 0.00262], [0.74066, 0.19655, 0.84838], [0.00199, 0.20234, 0.60332], [0.74201, 0.39784, 0.44691], [0.5091, 0.0039, 0.50228], [0.25634, 0.19941, 0.35138], [0.00018, 0.39997, 0.19548], [0.73565, 0.59332, 0.05001], [0.5007, 0.19874, 0.10231], [0.26181, 0.40443, 0.95115], [0.00169, 0.60969, 0.80094], [0.73988, 0.79711, 0.644], [0.49959, 0.4001, 0.6955], [0.25617, 0.60523, 0.55129], [-0.00589, 0.79713, 0.39918], [0.74156, -0.0049, 0.25054], [0.49361, 0.59638, 0.30116], [0.26309, 0.80269, 0.15703], [0.5005, 0.80153, 0.89844], [0.26051, 0.00728, 0.74809]]}, "additives_sites": "One ordered arrangement, the lowest that the learned potential PET-MAD found on relaxing candidates. It also gave the starting volume.", "moments_from_a_parallel_start_bohr_magnetons": [2.46, -0.03, 2.25, -0.03, 0.05, -0.03, 2.3, -0.02, 0.13, -0.03, 2.45, -0.03, 0.13, -0.02, 0.05, -0.03, 0.05, -0.03, 0.14, -0.02], "notes_on_the_results": {"warnings": "The compound is in the lowest of the ordered structures that were tried, which isn't always the one that is known, and it may form only when hot or under pressure. Most measured compounds of Cu, Ni, Fe and Co give out more heat than is calculated, so a positive heat needn't mean that one doesn't form. The rivals are the elements and a list of binary compounds, calculated in the same way, with no solid solutions or ternary compounds. Phonons aren't tested. A second relaxation, from small moments on Fe, didn't settle, so a lower state of that kind isn't ruled out."}, "run_times": ["search of arrangements with the learned potential PET-MAD (20 atoms): 108 s on 16 vCPUs (AMD EPYC).", "r²SCAN relaxation of the cell (20 atoms): 4,945 s on 16 vCPUs (Intel Xeon).", "r²SCAN relaxation of the cell (20 atoms): 939 s on 60 vCPUs (Intel Xeon).", "r²SCAN relaxation of the cell, with no result: 3,394 s on 16 vCPUs (AMD EPYC)."]}